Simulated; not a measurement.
{"formula": "IrSi3", "space_group": "P6_3mc", "property": "relaxed structure and ground state", "method": {"name": "LDA", "program": "dft", "in_general": "The crystal is relaxed with density functional theory in a plane-wave PAW code, using LDA, the local density approximation, with spin. DFT starts from a learned potential's guess (PET-MAD or PET-OMat) where that lies near the starting structure, and from the starting structure too where the guess goes far. A few collinear magnetic orders are tried wherever a moment survives, and the relaxation keeps the starting symmetry unless such an order lowers it. All this is at 0 K, for perfectly ordered crystals, without zero-point energy, spin–orbit coupling, a Hubbard U or long-range dispersion forces.", "caveats": ["Its PAW files were made for PBE, and in tests two programs' LDA formation energies typically differed by 0.01 eV per atom, and by 0.02 in oxides."]}, "values": {"volume_Å3_per_atom": 15.09, "density_g_per_cm3": 7.61, "formation_energy_eV_per_atom": 0.031, "band_gap_eV": 0.0, "magnetic_order": "none"}, "structure": {"cell": {"a": 4.715, "c": 6.27}, "sites": [["Ir", "2b", "1/3", "2/3", 0], ["Si", "6c", 0.1672, 0.8328, 0.3309]], "relaxed_in": "LDA", "starting_structure": "a calculated one from the Materials Project", "before_relaxation": {"space_group": "P6_3mc", "cell": {"a": 4.778, "c": 6.423}, "sites": [["Ir", "2b", "1/3", "2/3", 0], ["Si", "6c", 0.1673, 0.8327, 0.3268]]}}, "notes_on_the_results": {"notes": ["Relaxed IrSi₃: space group P6_3mc, 8 atoms in the primitive cell, 15.09 Å³ per atom, 7.61 g/cm³", "Neighbours: Ir has 9 Si (3 at 2.48 and 6 at 2.59 Å). Si has 4 Si (2 at 2.35 and 2 at 2.37 Å) and 3 Ir (1 at 2.48 and 2 at 2.59 Å).", "Formation energy: 0.031 eV per atom, from fcc Ir (space group Fm-3m) and Si (space group Fd-3m).", "Magnetism: no moments. No lower state came from starting with parallel or opposed spins.", "Band gap (LDA): none, so it is a metal. The density of states at the Fermi level, averaged over about 0.1 eV, is 0.76 per eV per atom."]}, "run_times": {"this_calculation": ["The learned potential PET-MAD, first guess at the structure, which DFT may not use (8 atoms): 11 s on 4 vCPUs (Intel Xeon).", "LDA single point, 9 runs: from 4 s (8 atoms, 384 k-points, light settings) to 16 s (16 atoms, 192 k-points, spin-polarised, light settings) on 4 vCPUs (AMD EPYC), summing to 76 s.", "LDA single point (16 atoms, 192 k-points, spin-polarised, light settings): 20 s on 16 vCPUs (Intel Xeon).", "LDA relaxation (8 atoms, 384 k-points, 6 steps): 7 s on 4 vCPUs (AMD EPYC).", "LDA single point with band energies (8 atoms, 567 k-points, bands at 162 k-points): 13 s on 4 vCPUs (AMD EPYC).", "Together these used 12 vCPU-minutes."]}}